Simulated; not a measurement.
{"formula": "Sr2Pd9Sn4", "space_group": "P-3m1", "property": "relaxed structure and formation energy", "method": {"name": "r²SCAN", "program": "dft", "known_error": "On alloys and other crystals with few anions or none in our tests, it missed measured formation enthalpies by 0.05 eV per atom and volumes by 1.5% on average. Its competing phases and elements may have used any of our builds. Put on one zero, their energies agreed within 0.13 meV per atom in nine of ten, but about one magnetic run in fifty ended in another state."}, "notes": ["A learned potential took the relaxation's first steps, and DFT finished it. No distortion of lower symmetry was looked for, except any that an order of spins or orbitals brings, so the crystal may be unstable against one.", "The values with spin–orbit coupling rest on a further run, with no atom moved. All the others leave it out.", "The hull is built from a list of measured and predicted phases of these elements, in the same method. Most of those were relaxed by a learned potential and then loosely by DFT, which in a few left the potential's cell as it was.", "In our tests the cohesive energies of 22 transition metals missed by 0.4 eV per atom on average, and a compound carries its elements' errors in proportion.", "The states at the Fermi level are averaged over about 0.1 eV.", "A label such as Pd1 counts that element's sites, in the structure's order.", "The formation energy is relative to fcc Sr (ferromagnetic in r²SCAN, unlike the real metal; the moments lower that metal by about 8 meV per Sr atom), fcc Pd (ferromagnetic in r²SCAN, unlike the real metal; the moments lower that metal by about 10 meV per Pd atom) and grey Sn.", "Our list of phases has no other structure of this formula, so none was compared.", "r²SCAN puts grey tin, the reference for Sn, about 0.1 eV per atom too far below white tin, the metal (against the real difference in Mehl et al., arXiv:2010.07168). So a metal's formation energy can be about 0.1 eV too high for each Sn atom, as our fit to measured intermetallics also finds, with a wide scatter. That changes its energy above the hull only where elemental Sn is a competing phase."], "values": {"formation_energy_eV_per_atom": -0.571, "energy_above_hull_meV_per_atom": 87, "cohesive_energy_eV_per_atom": 4.14, "band_gap_eV": 0.0, "states_at_fermi_level_per_eV_per_atom": 0.44, "unenhanced_sommerfeld_coefficient_mJ_per_K2_per_mol_of_atoms": 1.04, "density_g_per_cm3": 8.72, "volume_Å3_per_atom": 20.42, "magnetic_order": "none", "formation_energy_with_spin_orbit_eV_per_atom": -0.565, "band_gap_with_spin_orbit_eV": 0.0, "states_at_fermi_level_with_spin_orbit_per_eV_per_atom": 0.45, "dimensions_of_bonding": 3, "is_polar": false, "nearest_neighbours_Å": {"Pd–Sn": 2.63, "Pd–Pd": 2.66, "Sr–Pd": 3.16}, "neighbours": {"Sr": "8 Pd at 3.16 to 3.38 Å and 6 Sn (3 at 3.61 and 3 at 3.74 Å)", "Pd1": "8 Pd (2 at 2.66 and 6 at 2.81 Å) and 6 Sn at 3.15 Å", "Pd2": "4 Pd (1 at 2.66 and 3 at 3.06 Å), 3 Sn at 2.76 Å and 3 Sr at 3.16 Å", "Pd3": "3 Sn at 2.65 Å, 3 Pd at 2.91 Å and 3 Sr at 3.32 Å", "Pd4": "4 Sn (3 at 2.70 and 1 at 2.82 Å), 9 Pd (3 at 2.81, 3 at 3.06 and 3 at 3.36 Å) and 1 Sr at 3.38 Å", "Pd5": "4 Sn (1 at 2.63 and 3 at 2.74 Å), 6 Pd (3 at 2.91 and 3 at 3.16 Å) and 1 Sr at 3.34 Å", "Sn1": "7 Pd (1 at 2.63, 3 at 2.65 and 3 at 2.74 Å) and 3 Sr at 3.61 Å", "Sn2": "10 Pd at 2.70 to 3.15 Å and 3 Sr at 3.74 Å"}, "lowest_mixture_of_other_formulas": [{"formula": "SrPd4Sn2", "space_group": "I4/mcm", "share_of_atoms": 0.7, "formation_energy_eV_per_atom": -0.678, "structure_is_by_analogy": true}, {"formula": "Sr2Pd9Sn3", "space_group": "Cmcm", "share_of_atoms": 0.233, "formation_energy_eV_per_atom": -0.64, "structure_is_by_analogy": true}, {"formula": "Pd3Sn", "space_group": "Pm-3m", "share_of_atoms": 0.067, "formation_energy_eV_per_atom": -0.5, "structure_is_from": "the Materials Project"}], "energy_above_that_mixture_meV_per_atom": 87}, "structure": {"cell": {"a": 4.517, "c": 17.334}, "sites": [["Sr", "2d", "1/3", "2/3", 0.256], ["Pd", "1a", 0, 0, 0], ["Pd", "2c", 0, 0, 0.1534], ["Pd", "2c", 0, 0, 0.3741], ["Pd", "2d", "1/3", "2/3", 0.0611], ["Pd", "2d", "1/3", "2/3", 0.4485], ["Sn", "2d", "1/3", "2/3", 0.6001], ["Sn", "2d", "1/3", "2/3", 0.8984]], "relaxed_in": "r²SCAN", "before_relaxation": {"source": "a calculated one from the Alexandria database", "space_group": "P-3m1", "cell": {"a": 4.557, "c": 17.387}, "sites": [["Sr", "2d", "1/3", "2/3", 0.2552], ["Pd", "1a", 0, 0, 0], ["Pd", "2c", 0, 0, 0.155], ["Pd", "2c", 0, 0, 0.3717], ["Pd", "2d", "1/3", "2/3", 0.0622], ["Pd", "2d", "1/3", "2/3", 0.4482], ["Sn", "2d", "1/3", "2/3", 0.6012], ["Sn", "2d", "1/3", "2/3", 0.8982]]}}, "notes_on_the_results": {"notes": ["No lower state came from starting with parallel spins."]}, "run_times": {"relaxation_and_ground_state": ["The learned potential PET-MAD, first guess at the structure, which DFT may not use (15 atoms): 17 s on 4 vCPUs (AMD EPYC).", "r²SCAN single point, 2 runs (15 atoms): 18 s (144 k-points, light settings) and 31 s (36 k-points, spin-polarised) on 4 vCPUs (Intel Xeon).", "r²SCAN single point, 3 runs (15 atoms): from 9 s (144 k-points, spin-polarised, light settings) to 16 s (363 k-points) on 16 vCPUs (Intel Xeon), summing to 37 s.", "r²SCAN relaxation, 2 runs (15 atoms): 21 s (192 k-points, 5 steps) and 26 s (363 k-points, 4 steps) on 16 vCPUs (Intel Xeon).", "r²SCAN single point with band energies (15 atoms, 225 k-points, bands at 111 k-points): 29 s on 16 vCPUs (Intel Xeon).", "r²SCAN single point with density of states (15 atoms, 98 k-points, 784-point k-mesh for the density of states): 24 s on 16 vCPUs (Intel Xeon).", "r²SCAN+SOC single point with density of states (15 atoms, 98 k-points, 784-point k-mesh for the density of states): 67 s on 16 vCPUs (Intel Xeon).", "Together these used 59 vCPU-minutes."]}}